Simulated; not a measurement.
{"formula": "HfB12", "space_group": "Fm-3m", "property": "Raman spectrum", "method": {"name": "harmonic modes at Γ, from force constants by perturbation theory in r²SCAN", "program": "The DFT code, with our own scripts for the modes and their symmetries", "known_error": "In our tests on 8 metals, half of 23 measured Raman lines were met within 2.1%, but three were 13 to 15% off."}, "notes": ["Only a few kinds of bond are examined in naming a mode's motion, so it may also stretch others.", "The lines' areas aren't calculated.", "The k-points can move a metal's low modes far: in our tests a denser mesh raised one by half in one metal, and made a large imaginary one real in another.", "The values leave out spin–orbit coupling."], "caution": "Some of these results are doubtful; see the notes after them.", "structure": {"cell": {"a": 7.373}, "sites": [["Hf", "4a", 0, 0, 0], ["B", "48i", 0.5, 0.1698, 0.1698]], "relaxed_in": "r²SCAN", "starting_structure": "a calculated one from the Materials Project"}, "values": {"lines_allowed_by_symmetry": 5, "strongest_line_cm-1": null, "strongest_line_percent_of_area": null, "strongest_line_efficiency_1e-9_per_cm_per_sr": null, "total_efficiency_1e-9_per_cm_per_sr": null, "lines": [{"frequency_cm-1": 652, "symmetry": "Eg", "kinetic_energy_and_motion": "B 100%"}, {"frequency_cm-1": 819, "symmetry": "T2g", "kinetic_energy_and_motion": "B 100%; stretches B–B"}, {"frequency_cm-1": 1039, "symmetry": "Eg", "kinetic_energy_and_motion": "B 100%; stretches B–B"}, {"frequency_cm-1": 1108, "symmetry": "A1g", "kinetic_energy_and_motion": "B 100%; stretches B–B"}, {"frequency_cm-1": 1111, "symmetry": "T2g", "kinetic_energy_and_motion": "B 100%; stretches B–B"}], "optical_modes_by_where_symmetry_allows_them": {"Raman": "A1g + 2Eg + 2T2g", "infrared": "3T1u", "neither Raman nor infrared": "A2g + A2u + Eu + 2T1g + 2T2u"}}, "ground_state": {"method": "r²SCAN", "program": "dft", "energy_above_hull_meV_per_atom": 52, "magnetic_order": "none"}, "notes_on_the_results": {"notes": ["In r²SCAN the crystal has no gap, so any laser would be in resonance.", "A separate calculation of its harmonic spectrum, by frozen waves, found no imaginary mode at its own wavevectors."]}, "run_times": {"this_property": ["r²SCAN DFPT Γ-point phonons with their ground state (13 atoms, 1,024 k-points): 2.8 min on 16 vCPUs (AMD EPYC)."]}}